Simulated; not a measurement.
{"series": "A molecule breaks one of a surface atom's bonds (the etchant: Cl₂; the proton's relay: none; the surface: Si₀.₅Ge₀.₅(100)-(2×1), with one H on each dimer atom; the site: 1; the atom's end groups: H; the atom's bonds to the solid: 3; the kind of bond: one to the solid)", "what_changes": "the bond", "about": "These values are gathered from the members' own records, and the series may have further members that aren't given here. A pair of members is compared in the methods that have both. The methods disagree on it if two put it in opposite orders, each by more than any stated margin, and it's otherwise too close to tell if one is within that margin. Signs are counted likewise. A percentage is null where the mean size is within the margin. Agreement between methods doesn't show that they're right.", "quantities": [{"quantity": "the adsorption energy, in eV", "methods_and_checks": [{"for": ["to *Ge (a back bond)"], "about": "Plane-wave PAW DFT on slabs in the DFT code, with no zero-point terms. A learned potential proposed the structures, r²SCAN+rVV10 converged them, and any other method is a single point on those. Where 17 saddles from the same search were set against experiments, mostly for small molecules on silicon and metals, r²SCAN+rVV10's energy from the gas was off by 0.38 eV on average (70% of their mean size), and too low in 16. Against seven measured activation energies of eliminations from silanes, halodisilanes and germanes in the gas, r²SCAN+rVV10 with zero-point terms was off by 0.18 eV on average (8%), and missed our mark on the changes between like reactions (0.28 eV off, or about 100% of their mean size). On those molecules ωB97M-V (7%) and CCSD(T) (5%) met our marks. The highest step of one atom's removal didn't predict the measured activation energies of eight whole etches of Si and SiO₂, and missed our mark. Three of those, all by halogens or their atoms, had a stage for which no path to a stable product was found, and the other five were off by 0.8 eV on average (about 80%). RPBE has no dispersion term, so can put a state that dispersion binds, as it does a large adsorbed molecule, far too high. The methods' agreement is therefore also counted without it."}, {"for": ["to *SiH (a dimer bond)"], "about": "Plane-wave PAW DFT on slabs in the DFT code, with no zero-point terms. A learned potential proposed the structures, r²SCAN+rVV10 converged them, and any other method is a single point on those. Where 17 saddles from the same search were set against experiments, mostly for small molecules on silicon and metals, r²SCAN+rVV10's energy from the gas was off by 0.38 eV on average (70% of their mean size), and too low in 16. Against seven measured activation energies of eliminations from silanes, halodisilanes and germanes in the gas, r²SCAN+rVV10 with zero-point terms was off by 0.18 eV on average (8%), and missed our mark on the changes between like reactions (0.28 eV off, or about 100% of their mean size). On those molecules ωB97M-V (7%) and CCSD(T) (5%) met our marks. The highest step of one atom's removal didn't predict the measured activation energies of eight whole etches of Si and SiO₂, and missed our mark. Three of those, all by halogens or their atoms, had a stage for which no path to a stable product was found, and the other five were off by 0.8 eV on average (about 80%). RPBE has no dispersion term, so can put a state that dispersion binds, as it does a large adsorbed molecule, far too high. The methods' agreement is therefore also counted without it. A value “on a cluster” is a hybrid's on the slab, corrected to the named method on a cluster that is cut from it, and so isn't independent of that hybrid's."}], "members": [{"member": "to *Ge (a back bond)", "note": "Its own record lists a doubt. A search for the etchant's first reaction there has a record of its own.", "r²SCAN+rVV10": -0.3, "HSE06-D3(BJ)": -0.3, "rev-vdW-DF2": -0.33, "RPBE": 0.07}, {"member": "to *SiH (a dimer bond)", "note": "Its own record lists a doubt.", "r²SCAN+rVV10": -0.3, "HSE06-D3(BJ)": -0.3, "rev-vdW-DF2": -0.33, "RPBE": 0.07, "ωB97M-V on a cluster": -0.15}], "agreement": {"margin": 0.03, "all methods but RPBE and ωB97M-V on a cluster": {"on_each_member's_sign": {"agree": 2, "disagree": 0}, "on_each_pair's_order": {"agree": 0, "disagree": 0, "too_close_to_tell": 1}}, "all methods": {"on_each_member's_sign": {"agree": 0, "disagree": 2}, "on_each_pair's_order": {"agree": 0, "disagree": 0, "too_close_to_tell": 1}}, "HSE06-D3(BJ) against r²SCAN+rVV10": {"on_each_member's_sign": {"agree": 2, "disagree": 0}, "on_each_pair's_order": {"agree": 0, "disagree": 0, "too_close_to_tell": 1}, "mean_difference": 0.0, "mean_absolute_difference_as_percent_of_the_mean_size": 0.0, "mean_absolute_difference_in_changes_between_members_as_percent_of_their_mean_size": null}, "rev-vdW-DF2 against r²SCAN+rVV10": {"on_each_member's_sign": {"agree": 2, "disagree": 0}, "on_each_pair's_order": {"agree": 0, "disagree": 0, "too_close_to_tell": 1}, "mean_difference": -0.03, "mean_absolute_difference_as_percent_of_the_mean_size": 10.0, "mean_absolute_difference_in_changes_between_members_as_percent_of_their_mean_size": null}, "RPBE against r²SCAN+rVV10": {"on_each_member's_sign": {"agree": 0, "disagree": 2}, "on_each_pair's_order": {"agree": 0, "disagree": 0, "too_close_to_tell": 1}, "mean_difference": 0.37, "mean_absolute_difference_as_percent_of_the_mean_size": 123.3, "mean_absolute_difference_in_changes_between_members_as_percent_of_their_mean_size": null}}}, {"quantity": "the reaction energy, in eV", "methods_and_checks": [{"for": ["to *Ge (a back bond)"], "about": "Plane-wave PAW DFT on slabs in the DFT code, with no zero-point terms. A learned potential proposed the structures, r²SCAN+rVV10 converged them, and any other method is a single point on those. Where 17 saddles from the same search were set against experiments, mostly for small molecules on silicon and metals, r²SCAN+rVV10's energy from the gas was off by 0.38 eV on average (70% of their mean size), and too low in 16. Against seven measured activation energies of eliminations from silanes, halodisilanes and germanes in the gas, r²SCAN+rVV10 with zero-point terms was off by 0.18 eV on average (8%), and missed our mark on the changes between like reactions (0.28 eV off, or about 100% of their mean size). On those molecules ωB97M-V (7%) and CCSD(T) (5%) met our marks. The highest step of one atom's removal didn't predict the measured activation energies of eight whole etches of Si and SiO₂, and missed our mark. Three of those, all by halogens or their atoms, had a stage for which no path to a stable product was found, and the other five were off by 0.8 eV on average (about 80%). RPBE has no dispersion term, so can put a state that dispersion binds, as it does a large adsorbed molecule, far too high. The methods' agreement is therefore also counted without it."}, {"for": ["to *SiH (a dimer bond)"], "about": "Plane-wave PAW DFT on slabs in the DFT code, with no zero-point terms. A learned potential proposed the structures, r²SCAN+rVV10 converged them, and any other method is a single point on those. Where 17 saddles from the same search were set against experiments, mostly for small molecules on silicon and metals, r²SCAN+rVV10's energy from the gas was off by 0.38 eV on average (70% of their mean size), and too low in 16. Against seven measured activation energies of eliminations from silanes, halodisilanes and germanes in the gas, r²SCAN+rVV10 with zero-point terms was off by 0.18 eV on average (8%), and missed our mark on the changes between like reactions (0.28 eV off, or about 100% of their mean size). On those molecules ωB97M-V (7%) and CCSD(T) (5%) met our marks. The highest step of one atom's removal didn't predict the measured activation energies of eight whole etches of Si and SiO₂, and missed our mark. Three of those, all by halogens or their atoms, had a stage for which no path to a stable product was found, and the other five were off by 0.8 eV on average (about 80%). RPBE has no dispersion term, so can put a state that dispersion binds, as it does a large adsorbed molecule, far too high. The methods' agreement is therefore also counted without it. A value “on a cluster” is a hybrid's on the slab, corrected to the named method on a cluster that is cut from it, and so isn't independent of that hybrid's."}], "members": [{"member": "to *Ge (a back bond)", "note": "Its own record lists a doubt. A search for the etchant's first reaction there has a record of its own.", "r²SCAN+rVV10": -1.85, "HSE06-D3(BJ)": -1.79, "rev-vdW-DF2": -1.79, "RPBE": -1.04, "ωB97M-V": -1.83}, {"member": "to *SiH (a dimer bond)", "note": "Its own record lists a doubt. It's to the lowest product found. The path's own is -3.28 eV in r²SCAN+rVV10. ", "r²SCAN+rVV10": -3.45, "HSE06-D3(BJ)": -3.46, "rev-vdW-DF2": -3.2, "RPBE": -2.61, "ωB97M-V on a cluster": -3.52}], "agreement": {"margin": 0.03, "all methods but RPBE and ωB97M-V on a cluster": {"on_each_member's_sign": {"agree": 2, "disagree": 0}, "on_each_pair's_order": {"agree": 1, "disagree": 0}}, "all methods": {"on_each_member's_sign": {"agree": 2, "disagree": 0}, "on_each_pair's_order": {"agree": 1, "disagree": 0}}, "HSE06-D3(BJ) against r²SCAN+rVV10": {"on_each_member's_sign": {"agree": 2, "disagree": 0}, "on_each_pair's_order": {"agree": 1, "disagree": 0}, "mean_difference": 0.025, "mean_absolute_difference_as_percent_of_the_mean_size": 1.3, "mean_absolute_difference_in_changes_between_members_as_percent_of_their_mean_size": 4.4}, "rev-vdW-DF2 against r²SCAN+rVV10": {"on_each_member's_sign": {"agree": 2, "disagree": 0}, "on_each_pair's_order": {"agree": 1, "disagree": 0}, "mean_difference": 0.155, "mean_absolute_difference_as_percent_of_the_mean_size": 5.8, "mean_absolute_difference_in_changes_between_members_as_percent_of_their_mean_size": 11.9}, "RPBE against r²SCAN+rVV10": {"on_each_member's_sign": {"agree": 2, "disagree": 0}, "on_each_pair's_order": {"agree": 1, "disagree": 0}, "mean_difference": 0.825, "mean_absolute_difference_as_percent_of_the_mean_size": 31.1, "mean_absolute_difference_in_changes_between_members_as_percent_of_their_mean_size": 1.9}}}]}